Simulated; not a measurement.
{"formula": "La3CoAg2", "space_group": "Cmmm", "property": "plasma frequency and Fermi velocity", "method": {"name": "r²SCAN", "program": "The DFT code and BoltzTraP2 26.3.1", "known_error": "In our tests on 28 metals, its plasma frequencies missed the measured ones by 13% in the median and were mostly too high, most of all in the magnets Fe and FeSn, at 1.7 and 2.6 times the measured."}, "notes": ["BoltzTraP2 interpolated the bands from 1452 irreducible k-points. The sums over the Fermi surface are at 300 K, without spin–orbit coupling. The plasma frequency is Drude's, unscreened. All electrons are taken to have one mean free path λ, which isn't calculated. Correlations that make electrons heavier are left out.", "The remaining notes are on the crystal's structure and ground state.", "r²SCAN puts the magnetic metals Cr, Fe and Co too low in energy beside many of their compounds, so one that has been made can seem unstable, most of all where that element is among its competing phases."], "values": {"plasma_frequency_eV": 2.92, "rms_fermi_velocity_1e5_m_per_s": 3.41, "resistivity_times_mean_free_path_1e-16_ohm_m2": 21.0, "lowest_plasma_frequency_eV": 2.86, "highest_plasma_frequency_eV": 3.03, "resistivity_times_mean_free_path_along_best_axis_1e-16_ohm_m2": 19.5, "resistivity_times_mean_free_path_along_worst_axis_1e-16_ohm_m2": 22.7}, "structure": {"cell": {"a": 5.164, "b": 16.027, "c": 3.864}, "sites": [["La", "2a", 0, 0, 0], ["La", "4j", 0, 0.3648, 0.5], ["Co", "2b", 0.5, 0, 0], ["Ag", "4i", 0, 0.2047, 0]], "relaxed_in": "r²SCAN", "starting_structure": "a calculated one from the Alexandria database"}, "ground_state": {"method": "r²SCAN", "program": "dft", "energy_above_hull_meV_per_atom": 66, "magnetic_order": "none"}, "notes_on_the_results": {"notes": ["The plasma frequency is 3.03 eV along c, 2.87 along b and 2.86 along a, with a root mean square of 2.92. On their own k-mesh, these sums have 0.75 states per eV and atom at the Fermi level.", "The resistivity times λ is 19.5 × 10⁻¹⁶ Ω m² along c, 21.0 along a and 22.7 along b, with a harmonic mean of 21.0."]}, "run_times": {"this_property": ["r²SCAN single point with band energies (6 atoms, 270 k-points, bands at 90 k-points): 21 s on 4 vCPUs (AMD EPYC).", "r²SCAN single point with band energies, 6 runs (6 atoms, 270 k-points): from 9 s (bands at 224 k-points) to 24 s (bands at 1,452 k-points) on 16 vCPUs (AMD EPYC), summing to 91 s.", "BoltzTraP2, band interpolation and Boltzmann transport, 4 runs (6 atoms, 5 bands): from 4 s (90 irreducible k-points) to 16 s (1,452 irreducible k-points) on 4 vCPUs (AMD EPYC), summing to 29 s.", "Together these used 28 vCPU-minutes."]}}